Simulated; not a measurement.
{"subject": "A step of wet etching: the Si–Cl bond of Si(OSiH₃)(OH)₂–Cl, attacked in water by F⁻, with 3 further water molecules", "context": "The cluster is a free molecule that stands for one site of SiO₂ with leftover Cl, with no lattice to hold it. The etchant is met in ammonium fluoride and buffered HF. Clusters and etchants are crossed systematically, so this needn't be a workable etch, and one step's rate isn't a film's etch rate.", "cluster_smiles": "O[Si:1](O)(O[SiH3])[Cl:2]", "etchant_smiles": "[F-:3]", "numbered_atoms": "1 is the centre, 2 leaves it, and 3 or an atom like it attacks. Protons on N, O, S and halogens are free to move, so the names are of the starting forms.", "total_charge": -1, "method": {"search": "A learned potential (OrbMol-v2), with a correction for the solvent that we fitted to DFT, searched at random for the complexes, intermediates and saddles, with protons passing directly or by way of the other molecules. It kept only paths on which the named etchant breaks the named bond, though a water may bind the centre too, and which leave the cluster's other bonds whole. So an attack by another of the molecules, on another bond or on a capping group may be faster. Most of that search ran on a quicker network that we taught to copy the potential, which then refined the lowest. All structures are closed shells, so no path by way of radicals, or of the solid's own electrons and holes, was searched.", "structures_and_vibrations": "B3LYP-D4 in PySCF, in a C-PCM continuum of water with SMD's radii (but at least 2 Å for metals), then converged the lowest candidates, followed each saddle downhill to both its ends by relaxations in short steps, and gave the vibrations, by differences of its forces. Its basis is def2-SVP on H to F, and def2-TZVP on heavier atoms without the main groups' f functions, with diffuse functions on N, chalcogens and halogens. Every structure, vibration and energy here is from DFT or beyond. ", "energies": "Final energies are single points by PySCF, in the def2-TZVPD basis with density fitting, in SMD's continuum of water at 25 °C, with SMD18's radii for Br and I and at least 2 Å for each metal. Elements past Kr have def2's scalar-relativistic core potentials, and there is no other relativity, no spin–orbit coupling and no counterpoise correction. The second continuum is C-PCM, with 1.2 times the van der Waals radii (1.32 Å for H, and at least 2.4 Å for metals) and no surface tensions. The values in a vacuum are on the same structures. There most ions with two or more negative charges don't bind their last electrons, which only the basis holds in. CCSD(T) is a composite estimate of its basis limit in a vacuum, with ωB97M-V's solvation energy added: Hartree–Fock in quadruple zeta, MP2's correlation extrapolated from triple and quadruple zeta (both by PySCF), and Psi4's DLPNO-CCSD(T) less its local MP2 in triple zeta, with its normal cut-offs, but for a tight one on pairs and looser ones on triples. The bases are jun-cc-pV(n+d)Z for H, B to F and Al to Cl, cc-pwCVnZ for the d block, and aug-cc-pwCVnZ less its highest diffuse shell for the heavier p block, with core potentials from Cu on. The d block's outer cores and the heavier p block's d shells are correlated, and other cores are frozen. On 14 small reactions of ours, the local approximation was 0.014 eV (0.6% of their mean size) from canonical CCSD(T) on average, and at most 0.04 eV (3%), and bound every complex a little too weakly.", "charges_and_bond_orders": "Charges, Wiberg's bond orders (both in intrinsic atomic orbitals) and frontier levels are ωB97M-V's in SMD. Atoms are numbered by their lines in that point's own structure, and angles are in degrees.", "free_energies": "A free energy adds to each method's energy the zero-point and thermal terms of a rigid rotor and harmonic oscillator, with Grimme's free-rotor entropy for soft modes, at 1 mol/L. Each state is the lowest arrangement that was found for it, with no symmetry number or entropy of conformers, so values are for one bond. Changes of conformer and of hydrogen bonds, the moves of protons away from an intermediate's centre or within the reactants' and products' complexes, and a metal's uptake of water are all taken to be fast.", "barriers_and_rates": "The barrier is the largest rise in free energy along the path, from the separate reactants, their complex, or any intermediate that is reached before that rise's top. B3LYP-D4, with estimated thermal terms, judges which minima off the path are so reached. But where such a minimum seemed deep enough to raise the barrier, and its way in lay within about 30 kJ/mol of that top, ωB97M-V at 25 °C settles it for all methods. Every method's barrier is along the path that is lowest by ωB97M-V, which needn't be its own lowest. Rates are Eyring's, with no tunnelling or recrossing. The continuum is that of pure water at 25 °C at every temperature, which is a rough stand-in for a hot or concentrated bath, and its own entropy is counted in the energy. Bringing molecules together costs a gas's entropy here, so a barrier from the separate reactants probably grows too fast with temperature, by roughly 15 kJ/mol in 100 K, and these rates give no reliable activation energy."}, "known_errors": "These calculations missed their check against measurements, in every method. On 31 measured rates of molecules in water, ωB97M-V's barriers are 13 kJ/mol (17%) off on average, which is over a hundredfold in rate. It orders 49 of 53 clearly different pairs of molecules' rates rightly, but its differences are about as far off as the measured ones are large. Against 19 etch rates of Si, Ge and their compounds, each taken as one site's barrier, it's 27 kJ/mol (30%) off, and orders only 16 of 21 clear pairs rightly, so it doesn't predict selectivities. Its 22 activation energies are 30 kJ/mol (51%) too low on average. No molecule tested an oxidation, fluoride's attack on Si, or any bond of Si or Ge but Si–O, and nothing tested HfO₂, ZrO₂, a low-k film or any III–V compound but AlN. In our own tests, three new searches in place of the one, with an earlier and less thorough way of following them up, moved 102 barriers by 4 kJ/mol (6%) on average, 13 of them by over 10, and by at most 26. Converging and vibrating the structures again in a triple-zeta basis on every atom moved 21 smaller cases' barriers by 1.2 kJ/mol (1.4%) on average, and by at most 4. The forces leave out the grid's response. Adding it, on a finer grid, moved 34 structures' free energies by 0.3 kJ/mol on average (0.4% of a typical barrier), and by at most 3.", "separate_reactants": {"about": "The zero of every level is the cluster alone at 1 mol/L, and the etchant together with its waters at 1 mol/L, each in the continuum.", "cluster": {"centre": "Si2", "centre's_charge": 1.81, "centre's_neighbours": [{"atoms": "Si2–Cl4", "group": "Cl, which leaves", "length_ang": 2.074, "bond_order": 0.83, "charge": -0.38, "hydrogen_bonds_accepted": 0}, {"atoms": "Si2–O1", "group": "OH", "length_ang": 1.623, "bond_order": 0.77, "charge": -0.91, "hydrogen_bonds_accepted": 0, "angle_from_the_leaving_atom": 110}, {"atoms": "Si2–O3", "group": "OH", "length_ang": 1.625, "bond_order": 0.77, "charge": -0.91, "hydrogen_bonds_accepted": 0, "angle_from_the_leaving_atom": 109}, {"atoms": "Si2–O5", "group": "O(Si)", "length_ang": 1.604, "bond_order": 0.75, "charge": -1.02, "hydrogen_bonds_accepted": 0, "angle_from_the_leaving_atom": 108}], "highest_filled_eV": -11.325, "lowest_empty_eV": 0.578}, "etchant_with_its_waters": {"molecules": "F⁻ + 3 H₂O", "highest_filled_eV": -11.043, "imaginary_modes_counted_as_real_per_cm": ["44i"]}}, "mechanism": "associative: the centre takes a new group, and the bond breaks afterwards", "lowest_path_found": [{"point": "the reactants' complex", "molecules": "Si₂H₅O₃Cl + F⁻ + 3 H₂O", "free_energy_at_25_C_kJ_per_mol": {"ωB97M-V": 7.9, "PBE0-D3(BJ)": 2.0, "r²SCAN-D4": -3.5, "LC-ωPBE-D3(BJ)": 12.4, "CCSD(T)": 12.2, "ωB97M-V in C-PCM": -0.7}, "energy_without_thermal_terms_by_ωB97M-V_kJ_per_mol": -66.1, "centre": "Si2", "centre's_charge": 1.78, "centre's_neighbours": [{"atoms": "Si2–Cl6", "group": "Cl, which leaves", "length_ang": 2.102, "bond_order": 0.78, "charge": -0.41, "hydrogen_bonds_accepted": 0}, {"atoms": "Si2–O1", "group": "OH", "length_ang": 1.608, "bond_order": 0.82, "charge": -0.95, "hydrogen_bonds_accepted": 0, "angle_from_the_leaving_atom": 109}, {"atoms": "Si2–O3", "group": "OH", "length_ang": 1.617, "bond_order": 0.79, "charge": -0.94, "hydrogen_bonds_accepted": 0, "angle_from_the_leaving_atom": 108}, {"atoms": "Si2–O4", "group": "O(Si)", "length_ang": 1.615, "bond_order": 0.73, "charge": -1.02, "hydrogen_bonds_accepted": 0, "angle_from_the_leaving_atom": 107}]}, {"point": "saddle 1", "what": "Between the two ends of its descents, Si2–F7 forms.", "unstable_mode_per_cm": "151i", "that_mode_mostly_changes": ["Si2–F7"], "free_energy_at_25_C_kJ_per_mol": {"ωB97M-V": 23.5, "PBE0-D3(BJ)": 30.6, "r²SCAN-D4": 19.7, "LC-ωPBE-D3(BJ)": 35.1, "CCSD(T)": 31.1, "ωB97M-V in C-PCM": 16.3}, "energy_without_thermal_terms_by_ωB97M-V_kJ_per_mol": -51.1, "centre": "Si2", "centre's_charge": 1.77, "centre's_neighbours": [{"atoms": "Si2–Cl6", "group": "Cl, which leaves", "length_ang": 2.143, "bond_order": 0.73, "charge": -0.46, "hydrogen_bonds_accepted": 0}, {"atoms": "Si2–O1", "group": "OH", "length_ang": 1.625, "bond_order": 0.78, "charge": -0.93, "hydrogen_bonds_accepted": 0, "angle_from_the_leaving_atom": 98}, {"atoms": "Si2–O3", "group": "OH", "length_ang": 1.633, "bond_order": 0.77, "charge": -0.92, "hydrogen_bonds_accepted": 0, "angle_from_the_leaving_atom": 98}, {"atoms": "Si2–O4", "group": "O(Si)", "length_ang": 1.632, "bond_order": 0.71, "charge": -1.02, "hydrogen_bonds_accepted": 0, "angle_from_the_leaving_atom": 99}, {"atoms": "Si2–F7", "group": "F", "length_ang": 2.344, "bond_order": 0.16, "charge": -0.66, "hydrogen_bonds_accepted": 2, "angle_from_the_leaving_atom": 178}]}, {"point": "intermediate 1", "what": "an adduct", "molecules": "Si₂H₅O₃ClF⁻ + 3 H₂O", "free_energy_at_25_C_kJ_per_mol": {"ωB97M-V": -9.7, "PBE0-D3(BJ)": -1.8, "r²SCAN-D4": -10.3, "LC-ωPBE-D3(BJ)": 4.5, "CCSD(T)": -7.3, "ωB97M-V in C-PCM": -19.1}, "energy_without_thermal_terms_by_ωB97M-V_kJ_per_mol": -89.8, "centre": "Si2", "centre's_charge": 1.82, "centre's_neighbours": [{"atoms": "Si2–Cl6", "group": "Cl, which leaves", "length_ang": 2.381, "bond_order": 0.5, "charge": -0.61, "hydrogen_bonds_accepted": 0}, {"atoms": "Si2–O1", "group": "OH", "length_ang": 1.665, "bond_order": 0.71, "charge": -0.89, "hydrogen_bonds_accepted": 1, "angle_from_the_leaving_atom": 88}, {"atoms": "Si2–O3", "group": "OH", "length_ang": 1.669, "bond_order": 0.7, "charge": -0.88, "hydrogen_bonds_accepted": 1, "angle_from_the_leaving_atom": 86}, {"atoms": "Si2–O4", "group": "O(Si)", "length_ang": 1.643, "bond_order": 0.7, "charge": -1.02, "hydrogen_bonds_accepted": 0, "angle_from_the_leaving_atom": 89}, {"atoms": "Si2–F7", "group": "F", "length_ang": 1.711, "bond_order": 0.48, "charge": -0.62, "hydrogen_bonds_accepted": 1, "angle_from_the_leaving_atom": 177}]}, {"point": "saddle 2", "what": "Between the two ends of its descents, Si2–Cl6 breaks.", "unstable_mode_per_cm": "89i", "that_mode_mostly_changes": ["Si2–Cl6"], "free_energy_at_25_C_kJ_per_mol": {"ωB97M-V": -9.6, "PBE0-D3(BJ)": -0.4, "r²SCAN-D4": -9.3, "LC-ωPBE-D3(BJ)": 7.2, "CCSD(T)": -6.1, "ωB97M-V in C-PCM": -21.7}, "energy_without_thermal_terms_by_ωB97M-V_kJ_per_mol": -87.3, "centre": "Si2", "centre's_charge": 1.88, "centre's_neighbours": [{"atoms": "Si2–Cl6", "group": "Cl, which leaves", "length_ang": 2.604, "bond_order": 0.34, "charge": -0.71, "hydrogen_bonds_accepted": 0}, {"atoms": "Si2–O1", "group": "OH", "length_ang": 1.65, "bond_order": 0.73, "charge": -0.89, "hydrogen_bonds_accepted": 1, "angle_from_the_leaving_atom": 82}, {"atoms": "Si2–O3", "group": "OH", "length_ang": 1.656, "bond_order": 0.71, "charge": -0.88, "hydrogen_bonds_accepted": 1, "angle_from_the_leaving_atom": 83}, {"atoms": "Si2–O4", "group": "O(Si)", "length_ang": 1.626, "bond_order": 0.72, "charge": -1.01, "hydrogen_bonds_accepted": 0, "angle_from_the_leaving_atom": 86}, {"atoms": "Si2–F7", "group": "F", "length_ang": 1.674, "bond_order": 0.53, "charge": -0.61, "hydrogen_bonds_accepted": 1, "angle_from_the_leaving_atom": 175}]}, {"point": "the products' complex", "molecules": "Si₂H₅O₃F + Cl⁻ + 3 H₂O", "free_energy_at_25_C_kJ_per_mol": {"ωB97M-V": -66.5, "PBE0-D3(BJ)": -67.3, "r²SCAN-D4": -74.6, "LC-ωPBE-D3(BJ)": -53.5, "CCSD(T)": -67.0, "ωB97M-V in C-PCM": -81.9}, "energy_without_thermal_terms_by_ωB97M-V_kJ_per_mol": -144.1, "centre": "Si2", "centre's_charge": 1.99, "centre's_neighbours": [{"atoms": "Si2–Cl6", "group": "Cl, which leaves", "length_ang": 4.035, "bond_order": 0, "charge": -0.75, "hydrogen_bonds_accepted": 3}, {"atoms": "Si2–O1", "group": "OH", "length_ang": 1.618, "bond_order": 0.79, "charge": -0.93, "hydrogen_bonds_accepted": 0}, {"atoms": "Si2–O3", "group": "OH", "length_ang": 1.615, "bond_order": 0.8, "charge": -0.94, "hydrogen_bonds_accepted": 0}, {"atoms": "Si2–O4", "group": "O(Si)", "length_ang": 1.626, "bond_order": 0.71, "charge": -1.02, "hydrogen_bonds_accepted": 0}, {"atoms": "Si2–F7", "group": "F", "length_ang": 1.608, "bond_order": 0.62, "charge": -0.59, "hydrogen_bonds_accepted": 0}]}], "barrier": {"at_25_C_kJ_per_mol": {"ωB97M-V": 23.5, "PBE0-D3(BJ)": 30.6, "r²SCAN-D4": 23.2, "LC-ωPBE-D3(BJ)": 35.1, "CCSD(T)": 31.1, "ωB97M-V in C-PCM": 17.0}, "range_over_the_methods_kJ_per_mol": 18.1, "that_range_as_percent_of_ωB97M-V's_barrier": 77, "by_ωB97M-V_it_runs": "from the separate reactants to saddle 1", "its_parts_by_ωB97M-V_kJ_per_mol": {"energy_in_a_vacuum": -123.1, "the_continuum": 72.0, "zero_point_energy": 13.7, "thermal_enthalpy": -5.2, "minus_T_times_entropy": 66.1}, "the_same_rise_by_the_structures'_B3LYP-D4_kJ_per_mol": 38.3}, "rates": [{"celsius": 25, "barrier_by_ωB97M-V_kJ_per_mol": 23.5, "log10_of_the_rate_per_second_with_1_mol_per_L_of_etchant": {"ωB97M-V": 8.7, "PBE0-D3(BJ)": 7.4, "r²SCAN-D4": 8.7, "LC-ωPBE-D3(BJ)": 6.7, "CCSD(T)": 7.3, "ωB97M-V in C-PCM": 9.8}, "log10_of_the_dilute_rate_constant_from_the_separate_reactants_by_ωB97M-V_L_per_mol_s": 8.7}, {"celsius": 80, "barrier_by_ωB97M-V_kJ_per_mol": 35.0, "log10_of_the_rate_per_second_with_1_mol_per_L_of_etchant": {"ωB97M-V": 7.7, "PBE0-D3(BJ)": 6.6, "r²SCAN-D4": 8.3, "LC-ωPBE-D3(BJ)": 6.0, "CCSD(T)": 6.6, "ωB97M-V in C-PCM": 8.8}}], "net_reaction": {"about": "That bond's reaction with the neutral reagent, between separate molecules in the continuum with no explicit water, each at 1 mol/L but for water, which is pure. Against eight measured equilibria, ωB97M-V's net reactions are 28 kJ/mol (109%) too favourable for the four in which HF replaces a borate's OH, and 6 (47%) off on average for the rest. Against the NBS tables (Wagman et al., J. Phys. Chem. Ref. Data 11, Suppl. 2, 1982), ωB97M-V in SMD hydrates a lone HF 14 kJ/mol (43%) too weakly, and a water 4 kJ/mol (16%) too strongly, which by itself makes the side with HF too high.", "smiles": "F + O[Si](O)(Cl)O[SiH3] >> Cl + O[Si](O)(F)O[SiH3]", "free_energy_at_25_C_kJ_per_mol": {"ωB97M-V": -44.6, "PBE0-D3(BJ)": -38.0, "r²SCAN-D4": -46.5, "LC-ωPBE-D3(BJ)": -41.2, "CCSD(T)": -45.8, "ωB97M-V in C-PCM": -48.1}, "energy_without_thermal_terms_by_ωB97M-V_kJ_per_mol": -38.5}, "other_saddles_or_held_points": {"about": "These are the structures' own B3LYP-D4 energies, with no thermal terms, above the reactants' complex. None is on the paths above.", "list": [{"between": ["the reactants' complex", "the products' complex"], "is_a_saddle": true, "energy_kJ_per_mol": 43.9, "changing_bonds_ang": ["Si–F 2.33"]}]}, "starts_in_the_search": 9389, "series": ["Si–Cl, with OH or OSiH₃ on the centre, in which what changes is the number of OSiH₃ groups on the centre", "Si(OSiH₃)(OH)₂–Cl with each etchant"], "structures_ang": {"the separate cluster": ["O -0.398 1.892 -1.157", "Si 0.564 0.752 -0.519", "O 1.664 0.321 -1.635", "Cl 1.550 1.488 1.151", "O -0.366 -0.469 -0.054", "Si -1.171 -1.394 1.054", "H -0.012 2.698 -1.533", "H 2.376 -0.298 -1.409", "H -0.539 -1.226 2.383", "H -1.083 -2.805 0.616", "H -2.585 -0.959 1.102"], "the reactants' complex": ["O 1.554 -0.447 0.000", "Si 0.759 0.922 -0.283", "O -0.562 1.178 0.613", "O 1.779 2.155 -0.065", "Si 2.159 3.750 -0.236", "Cl 0.185 0.961 -2.305", "F 0.438 -2.659 -0.172", "O -2.391 -0.708 0.750", "O -0.831 -2.547 2.106", "O -1.684 -2.059 -1.575", "H 1.097 -1.360 -0.081", "H -1.280 0.471 0.669", "H 1.978 4.157 -1.650", "H 3.573 3.922 0.165", "H 1.282 4.567 0.635", "H -1.953 -1.356 1.354", "H -2.293 -1.136 -0.134", "H -0.318 -2.675 1.261", "H -1.245 -3.404 2.287", "H -1.401 -1.410 -2.237", "H -0.847 -2.321 -1.102"], "saddle 1": ["O 1.202 1.236 1.450", "Si 0.009 1.835 0.523", "O -1.524 1.847 1.085", "O 0.198 1.762 -1.097", "Si 0.042 0.650 -2.310", "Cl 0.435 3.914 0.818", "F -0.447 -0.430 0.131", "O 1.995 -1.306 2.017", "O -2.944 -0.505 0.646", "O 0.840 -2.648 -0.074", "H 1.359 0.263 1.554", "H -2.088 1.048 0.965", "H -1.336 0.122 -2.424", "H 1.029 -0.447 -2.208", "H 0.339 1.408 -3.554", "H 1.724 -1.904 1.279", "H 1.359 -2.632 -0.892", "H -3.462 -0.446 -0.171", "H -2.006 -0.668 0.351", "H 2.964 -1.297 1.995", "H 0.311 -1.801 -0.085"], "intermediate 1": ["O -0.795 -0.459 -1.297", "Si -0.814 0.003 0.302", "O 0.414 -0.445 1.339", "O -2.148 0.741 0.917", "Si -2.670 2.295 1.096", "Cl -1.797 -2.106 0.802", "F -0.042 1.476 -0.099", "O 2.611 1.318 -1.128", "O 1.887 -1.270 -1.976", "O 1.996 -2.578 0.497", "H -1.247 -1.303 -1.450", "H 1.094 0.243 1.435", "H -1.749 3.069 1.964", "H -4.005 2.232 1.735", "H -2.789 2.970 -0.220", "H 2.480 0.400 -1.457", "H 1.737 1.541 -0.760", "H 2.009 -1.816 -1.165", "H 0.951 -0.993 -1.915", "H 1.495 -3.407 0.500", "H 1.382 -1.910 0.880"], "saddle 2": ["O -0.761 -0.473 -1.310", "Si -0.706 0.161 0.213", "O 0.502 -0.284 1.255", "O -2.063 0.782 0.859", "Si -2.768 2.242 1.162", "Cl -1.677 -2.172 0.843", "F -0.006 1.599 -0.280", "O 2.790 1.244 -1.109", "O 1.948 -1.309 -1.940", "O 1.779 -2.662 0.522", "H -1.183 -1.349 -1.320", "H 1.213 0.374 1.331", "H -1.894 3.067 2.031", "H -4.050 1.976 1.853", "H -3.026 2.964 -0.107", "H 2.582 0.331 -1.412", "H 1.925 1.589 -0.831", "H 1.995 -1.874 -1.135", "H 1.013 -1.023 -1.947", "H 1.064 -3.313 0.435", "H 1.324 -1.871 0.888"], "the products' complex": ["O 2.626 -0.175 -0.280", "Si 1.439 -0.993 -1.015", "O 0.691 -0.207 -2.210", "O 0.393 -1.577 0.085", "Si -0.991 -2.472 0.264", "Cl 1.934 2.686 0.568", "F 2.157 -2.256 -1.704", "O -0.462 2.025 -1.419", "O 0.019 0.730 2.159", "O -2.162 1.048 0.507", "H 2.460 0.765 0.002", "H 0.214 0.649 -1.973", "H -1.962 -2.119 -0.797", "H -0.651 -3.912 0.172", "H -1.547 -2.165 1.599", "H -1.154 1.727 -0.776", "H 0.253 2.382 -0.845", "H 0.334 -0.136 1.852", "H 0.637 1.372 1.740", "H -2.785 1.683 0.892", "H -1.445 0.944 1.181"]}, "run_times": ["search by a learned potential (OrbMol-v2) plus a model of solvation, 4 runs (10 to 21 atoms): 97 to 1,138 s each on 16 vCPUs (AMD EPYC, Intel Xeon).", "convergence of saddles, with the descents to their ends, by B3LYP-D4 in C-PCM water, in PySCF, 3 runs (21 atoms): 334 to 584 s each on 8 vCPUs (AMD EPYC).", "relaxation of the lowest candidates by B3LYP-D4 in C-PCM water, in PySCF, 3 runs (21 atoms): 257 to 309 s each on 8 vCPUs (AMD EPYC).", "vibrations by B3LYP-D4 in C-PCM water, in PySCF, 5 runs (21 atoms): 387 to 822 s each on 16 vCPUs (AMD EPYC, Intel Xeon).", "relaxation of the lowest candidates by B3LYP-D4 in C-PCM water, in PySCF, 5 runs (2 to 11 atoms): 12 to 278 s each on 4 vCPUs (AMD EPYC, Intel Xeon).", "vibrations by B3LYP-D4 in C-PCM water, in PySCF, 5 runs (2 to 11 atoms): 7 to 267 s each on 4 vCPUs (AMD EPYC, Intel Xeon).", "search by a learned potential (OrbMol-v2) plus a model of solvation, 2 runs (2 atoms): 9 to 11 s each on 4 vCPUs (AMD EPYC).", "def2-TZVPD single points in PySCF, in four functionals in SMD water, and in ωB97M-V also in C-PCM and a vacuum, 10 runs (2 to 21 atoms): 9 to 570 s each on 4 vCPUs (AMD EPYC, Intel Xeon)."]}